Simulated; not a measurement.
{"material": "amorphous Y₀.₆Ti₀.₄O₁.₇ on monolayer MoS₂", "family": "amorphous insulators on monolayer channels", "design": {"channel": "MoS2", "host": "Y", "guest": "Ti", "share": 0.4, "nitrogen": 0}, "what": "one periodic stack of amorphous Y₀.₆Ti₀.₄O₁.₇ and monolayer MoS₂, with two interfaces", "formula": "Mo12Ti16Y24H8O72S24", "method": "A stack is periodic, with one perfect trigonal prismatic sheet of 12 formula units between the two faces of a film of the insulator. The film was melted and quenched alone by the learned potential PET-MAD, with every mass set to 25 u, and four hydrogens on each face, which extra anions balance (two H₂O in an oxide). Restraints kept it within 21 Å, the anions apart, and each hydrogen on an anion near its face. That potential, with D3's dispersion, laid the sheet on the film and set the stack's height. Then r²SCAN+rVV10 relaxed its atoms for up to about eight steps at Γ, and r²SCAN at one other k-point lined up the sheet and the film's middle by the potentials at their atoms. The insulator's edges are medians over 6 cells of the glass alone, which PET-MAD quenched and r²SCAN relaxed. They are from PBE0 with 1/ε∞ of exact exchange, in one snapshot of PET-MAD's zero-point and 300 K vibrations. The sheet is cut from the 2H crystal, as r²SCAN+rVV10 relaxes that. Its edges are the free sheet's in HSE06, each moved as spin–orbit coupling moves r²SCAN's. The code is our DFT code, but for the crystal, the spin–orbit shifts and the glass's ε∞, which are VASP's.", "check_against_measurements": {"summary": "This method failed its check, against 20 barriers for holes by photoemission on MoS₂ and WS₂ of one or more layers. A change of insulator was 1.31 eV off (root mean square), where 0.5 was allowed and predicting no change gives 1.28. The values were 1.0 eV off, and the worst, one each of TiO₂ and ZnO, 2.5 eV. Three changes of channel on silica were 0.95 eV off, against 0.57. Six conduction edges by internal photoemission were from 0.4 eV too low to 1.4 eV too high. These figures are from before hydrogen was tethered to the anions in the melt. The channel's gap, which the barrier for electrons subtracts, is unchecked, as are the density, the permittivity and the bonds.", "properties": {}}, "caveats": ["The barriers rest on the dipoles of the film's faces, which the potential and the assumed amount of hydrogen set, and the standard errors leave that out. The potential feels no long-range field, and nothing keeps a film unpolarised. So a stack's barriers are for the film's middle, between faces whose own can differ by 2 eV. An insulator that is grown on a sheet may meet it quite differently, and its screening of the sheet's gap isn't included.", "A stack has a gap if r²SCAN gives it over 0.3 eV at its one k-point. The others are averaged in, and the mean is unsound if they are the majority.", "By our own rule, a cell is partly crystallised if its cations' strongest Bragg peak is over half a perfect crystal's. Glassy ones have 0.15 to 0.4 of it, and some lie between.", "The hybrid's gaps of these glasses can miss those of real films by about 2 eV either way. Silica's is 9.9 eV against a measured 8.9 (Afanas'ev and Stesmans, 2000).", "The quick quench leaves defects in some films, such as molecules of water, or silicon with under four anions."], "this_stack": {"electron_barrier_ev": 1.894, "hole_barrier_ev": 1.491, "r2scan_gap_at_one_k_point_ev": 2.125}, "mean_of_all_stacks": {"electron_barrier_ev": 2.565, "hole_barrier_ev": 0.818, "percent_with_a_gap": 100.0}, "partly_crystallised": false, "strongest_bragg_peak_of_the_cations": 0.253, "closest_pair_across_without_hydrogen": {"atoms": "S–O", "angstrom": 2.89}, "hydrogens_on_no_anion": 0, "oxygens_with_two_or_more_hydrogens": 1, "quench_ps": 15.0, "structure_from_learned_potential": {"lattice_angstrom": [[11.0, 0.0, 0.0], [-5.5, 9.526, 0.0], [0.0, 0.0, 24.622]], "sites_fractional": [["Mo", 0.161, 0.6768, 0.0623], ["S", 0.8267, 0.3425, 0.9987], ["S", 0.8277, 0.3418, 0.1251], ["Mo", 0.3283, 0.009, 0.0626], ["S", 0.9939, 0.6786, 0.0004], ["S", 0.9945, 0.6762, 0.126], ["Mo", 0.1621, 0.1758, 0.0619], ["S", 0.8288, 0.8422, 0.9992], ["S", 0.8268, 0.8428, 0.1257], ["Mo", 0.3296, 0.5098, 0.0613], ["S", 0.9941, 0.1746, 0.9986], ["S", 0.9929, 0.1756, 0.1241], ["Mo", 0.4946, 0.8424, 0.062], ["S", 0.161, 0.5097, 0.9989], ["S", 0.1602, 0.5073, 0.1241], ["Mo", 0.4955, 0.3424, 0.0617], ["S", 0.1613, 0.008, 0.9995], ["S", 0.1623, 0.0103, 0.1259], ["Mo", 0.662, 0.6763, 0.0621], ["S", 0.3291, 0.3423, 0.9984], ["S", 0.3304, 0.3446, 0.1242], ["Mo", 0.8266, 0.0076, 0.0618], ["S", 0.4963, 0.6771, 0.9986], ["S", 0.4954, 0.6763, 0.1251], ["Mo", 0.6607, 0.1752, 0.0621], ["S", 0.3277, 0.8429, 0.9993], ["S", 0.3281, 0.8422, 0.1253], ["Mo", 0.8277, 0.5092, 0.0625], ["S", 0.4942, 0.1748, 0.999], ["S", 0.4951, 0.1766, 0.1253], ["Mo", 0.9944, 0.8437, 0.0633], ["S", 0.6621, 0.5096, 0.999], ["S", 0.6608, 0.5092, 0.1253], ["Mo", 0.9928, 0.3414, 0.0613], ["S", 0.6607, 0.0088, 0.9989], ["S", 0.6609, 0.009, 0.1251], ["O", 0.9526, 0.055, 0.8413], ["O", 0.4338, 0.1146, 0.3872], ["O", 0.9883, 0.488, 0.5384], ["O", 0.4772, 0.5809, 0.5394], ["Y", 0.8095, 0.911, 0.3273], ["Ti", 0.3258, 0.8638, 0.5785], ["Y", 0.8978, 0.8343, 0.4483], ["O", 0.3464, 0.0767, 0.6023], ["O", 0.3377, 0.3289, 0.6749], ["O", 0.7392, 0.3554, 0.4625], ["O", 0.5009, 0.9953, 0.5493], ["Y", 0.6994, 0.7209, 0.5792], ["Ti", 0.3206, 0.9938, 0.4449], ["O", 0.9641, 0.8934, 0.5916], ["O", 0.0536, 0.8167, 0.8136], ["O", 0.3193, 0.5981, 0.2408], ["Ti", 0.3587, 0.7324, 0.7729], ["Y", 0.0495, 0.2139, 0.4105], ["Ti", 0.2512, 0.5661, 0.3953], ["O", 0.727, 0.8577, 0.507], ["O", 0.3308, 0.098, 0.753], ["O", 0.3554, 0.6069, 0.725], ["O", 0.0585, 0.3887, 0.6978], ["O", 0.6169, 0.7026, 0.3199], ["O", 0.2318, 0.7625, 0.7356], ["Y", 0.6483, 0.0379, 0.6315], ["O", 0.832, 0.0825, 0.5795], ["O", 0.8688, 0.9904, 0.4077], ["O", 0.184, 0.2212, 0.2256], ["Ti", 0.1469, 0.2849, 0.682], ["O", 0.3091, 0.7044, 0.5527], ["O", 0.2496, 0.4752, 0.6173], ["Ti", 0.4923, 0.1734, 0.5547], ["O", 0.6974, 0.2565, 0.575], ["O", 0.5602, 0.5464, 0.6374], ["Ti", 0.495, 0.2542, 0.3361], ["O", 0.8622, 0.2125, 0.3733], ["Ti", 0.0749, 0.6617, 0.5012], ["O", 0.1561, 0.1931, 0.3378], ["O", 0.6428, 0.3071, 0.6961], ["Ti", 0.8206, 0.3048, 0.5114], ["O", 0.793, 0.2306, 0.8074], ["O", 0.6284, 0.9547, 0.3304], ["O", 0.387, 0.2082, 0.2804], ["O", 0.2646, 0.4125, 0.4468], ["O", 0.7829, 0.113, 0.7035], ["O", 0.528, 0.3566, 0.5657], ["Y", 0.768, 0.5103, 0.3966], ["O", 0.5489, 0.8502, 0.7748], ["O", 0.0575, 0.1436, 0.7311], ["Y", 0.6396, 0.0945, 0.3933], ["O", 0.0043, 0.5817, 0.8916], ["Y", 0.8509, 0.3458, 0.7283], ["O", 0.8027, 0.7056, 0.6638], ["Y", 0.4982, 0.7963, 0.4934], ["O", 0.4318, 0.9181, 0.4424], ["Ti", 0.905, 0.359, 0.3271], ["O", 0.0509, 0.8836, 0.6965], ["O", 0.1962, 0.864, 0.5176], ["O", 0.6376, 0.551, 0.7554], ["Y", 0.4515, 0.4081, 0.4822], ["Y", 0.8755, 0.6954, 0.7485], ["Y", 0.7103, 0.4479, 0.6269], ["O", 0.6854, 0.2949, 0.3374], ["O", 0.6512, 0.6073, 0.4401], ["O", 0.8478, 0.6298, 0.5692], ["Y", 0.7717, 0.0217, 0.7849], ["Ti", 0.3897, 0.4345, 0.6049], ["Y", 0.0818, 0.7672, 0.3476], ["O", 0.1829, 0.9277, 0.2879], ["O", 0.1818, 0.6091, 0.4604], ["O", 0.9511, 0.6539, 0.4548], ["Ti", 0.5334, 0.5949, 0.3764], ["Y", 0.2739, 0.9526, 0.6899], ["Y", 0.1569, 0.0792, 0.5593], ["O", 0.8751, 0.7532, 0.3659], ["Y", 0.4414, 0.7673, 0.3028], ["Y", 0.473, 0.3273, 0.7433], ["O", 0.5224, 0.4113, 0.3756], ["O", 0.3846, 0.1556, 0.4932], ["O", 0.0817, 0.1684, 0.6259], ["O", 0.9747, 0.3424, 0.2657], ["O", 0.9757, 0.2708, 0.4931], ["O", 0.3036, 0.2806, 0.8092], ["O", 0.9304, 0.5571, 0.6679], ["O", 0.2552, 0.7079, 0.354], ["Y", 0.1891, 0.3861, 0.2815], ["O", 0.9742, 0.9864, 0.2686], ["O", 0.0205, 0.0548, 0.4924], ["Y", 0.1788, 0.4493, 0.5253], ["O", 0.358, 0.5269, 0.3401], ["Ti", 0.8497, 0.0579, 0.5106], ["O", 0.2784, 0.3118, 0.5466], ["O", 0.4163, 0.8888, 0.6466], ["Y", 0.1758, 0.6025, 0.6674], ["O", 0.4603, 0.6896, 0.4165], ["Ti", 0.9645, 0.7372, 0.626], ["Y", 0.1307, 0.0518, 0.7926], ["Ti", 0.1582, 0.0825, 0.2815], ["O", 0.0968, 0.4177, 0.3629], ["O", 0.1524, 0.7743, 0.6209], ["O", 0.15, 0.9192, 0.4155], ["O", 0.8073, 0.8624, 0.7479], ["O", 0.6696, 0.8502, 0.6397], ["O", 0.2517, 0.6698, 0.8339], ["Y", 0.9081, 0.9746, 0.6683], ["Ti", 0.0794, 0.6656, 0.8265], ["O", 0.9361, 0.5371, 0.3419], ["O", 0.3929, 0.9213, 0.2571], ["Y", 0.5939, 0.6984, 0.7123], ["O", 0.7214, 0.1073, 0.4816], ["O", 0.9449, 0.5432, 0.7811], ["H", 0.3041, 0.9301, 0.2687], ["H", 0.1001, 0.1803, 0.2034], ["H", 0.2907, 0.6175, 0.2065], ["H", 0.4582, 0.0092, 0.2405], ["H", 0.2844, 0.3462, 0.8276], ["H", 0.0669, 0.5708, 0.9155], ["H", 0.8243, 0.2874, 0.8397], ["H", 0.9524, 0.0664, 0.88]]}, "structure_after_r2scan": {"lattice_angstrom": [[11.0, 0.0, 0.0], [-5.5, 9.526, 0.0], [0.0, 0.0, 24.622]], "sites_fractional": [["Mo", 0.1571, 0.6919, 0.057], ["S", 0.8242, 0.3585, 0.9933], ["S", 0.8242, 0.3578, 0.1204], ["Mo", 0.3244, 0.0245, 0.0569], ["S", 0.9904, 0.6935, 0.9944], ["S", 0.991, 0.6915, 0.1211], ["Mo", 0.1585, 0.192, 0.0569], ["S", 0.825, 0.8579, 0.9936], ["S", 0.8233, 0.8578, 0.1207], ["Mo", 0.3252, 0.5248, 0.0565], ["S", 0.9907, 0.1907, 0.9934], ["S", 0.9901, 0.1909, 0.1197], ["Mo", 0.4905, 0.8577, 0.0565], ["S", 0.1577, 0.5248, 0.9939], ["S", 0.1574, 0.5242, 0.1198], ["Mo", 0.4914, 0.3581, 0.0565], ["S", 0.1574, 0.0244, 0.9937], ["S", 0.1588, 0.0258, 0.1207], ["Mo", 0.6579, 0.6914, 0.0568], ["S", 0.3248, 0.3579, 0.993], ["S", 0.326, 0.3593, 0.1199], ["Mo", 0.8236, 0.0239, 0.0568], ["S", 0.4916, 0.6915, 0.9931], ["S", 0.4912, 0.6915, 0.12], ["Mo", 0.6579, 0.1914, 0.0568], ["S", 0.3234, 0.8577, 0.9932], ["S", 0.3242, 0.8577, 0.1202], ["Mo", 0.8247, 0.5251, 0.0571], ["S", 0.491, 0.1909, 0.9934], ["S", 0.4913, 0.1915, 0.1203], ["Mo", 0.991, 0.8586, 0.0578], ["S", 0.6585, 0.525, 0.9933], ["S", 0.6574, 0.5245, 0.1203], ["Mo", 0.9901, 0.3576, 0.0567], ["S", 0.6575, 0.0245, 0.9932], ["S", 0.6569, 0.0241, 0.1202], ["O", 0.9644, 0.0497, 0.8442], ["O", 0.4209, 0.1103, 0.3888], ["O", 0.9737, 0.4687, 0.541], ["O", 0.4856, 0.5723, 0.5434], ["Y", 0.8019, 0.9084, 0.3293], ["Ti", 0.3253, 0.8474, 0.5778], ["Y", 0.9055, 0.8374, 0.4488], ["O", 0.3452, 0.0684, 0.6052], ["O", 0.3407, 0.3289, 0.6779], ["O", 0.7309, 0.336, 0.4611], ["O", 0.4997, 0.9883, 0.5508], ["Y", 0.7072, 0.7134, 0.5796], ["Ti", 0.3129, 0.9865, 0.4461], ["O", 0.9708, 0.8878, 0.5928], ["O", 0.0643, 0.813, 0.8124], ["O", 0.3143, 0.6017, 0.2433], ["Ti", 0.3753, 0.7317, 0.7765], ["Y", 0.0473, 0.2141, 0.4107], ["Ti", 0.2419, 0.5671, 0.3999], ["O", 0.7398, 0.8521, 0.5082], ["O", 0.3367, 0.0911, 0.7528], ["O", 0.366, 0.6028, 0.7289], ["O", 0.0651, 0.3791, 0.7021], ["O", 0.609, 0.7004, 0.3248], ["O", 0.2429, 0.7604, 0.7415], ["Y", 0.6505, 0.029, 0.6335], ["O", 0.8346, 0.0779, 0.5808], ["O", 0.8743, 0.9913, 0.4078], ["O", 0.1753, 0.2232, 0.225], ["Ti", 0.151, 0.2736, 0.6866], ["O", 0.3287, 0.704, 0.547], ["O", 0.2561, 0.4834, 0.6179], ["Ti", 0.4892, 0.1643, 0.557], ["O", 0.6951, 0.2443, 0.5757], ["O", 0.567, 0.536, 0.6391], ["Ti", 0.4846, 0.251, 0.338], ["O", 0.8561, 0.2084, 0.3732], ["Ti", 0.0497, 0.6477, 0.5056], ["O", 0.1565, 0.1961, 0.3378], ["O", 0.6464, 0.2948, 0.6952], ["Ti", 0.8154, 0.2925, 0.5122], ["O", 0.8032, 0.2245, 0.8083], ["O", 0.6209, 0.9531, 0.3348], ["O", 0.3821, 0.2069, 0.2804], ["O", 0.2602, 0.411, 0.4495], ["O", 0.7913, 0.1052, 0.7042], ["O", 0.5313, 0.3482, 0.565], ["Y", 0.7576, 0.5051, 0.3976], ["O", 0.5645, 0.8483, 0.7768], ["O", 0.0603, 0.1291, 0.7347], ["Y", 0.6353, 0.1, 0.3958], ["O", 0.0215, 0.5896, 0.8906], ["Y", 0.8552, 0.3368, 0.7289], ["O", 0.8074, 0.696, 0.6638], ["Y", 0.5202, 0.8193, 0.4929], ["O", 0.4313, 0.9204, 0.4426], ["Ti", 0.9036, 0.3587, 0.3287], ["O", 0.057, 0.8699, 0.694], ["O", 0.1883, 0.8466, 0.52], ["O", 0.6481, 0.5414, 0.7557], ["Y", 0.4467, 0.4002, 0.4841], ["Y", 0.8826, 0.6839, 0.7486], ["Y", 0.7166, 0.4415, 0.6273], ["O", 0.675, 0.294, 0.3394], ["O", 0.6399, 0.6003, 0.4417], ["O", 0.8614, 0.6265, 0.5691], ["Y", 0.7877, 0.0171, 0.7859], ["Ti", 0.394, 0.4397, 0.6049], ["Y", 0.0731, 0.7636, 0.3459], ["O", 0.1765, 0.9281, 0.2876], ["O", 0.1557, 0.5944, 0.463], ["O", 0.9313, 0.6423, 0.4576], ["Ti", 0.5222, 0.5911, 0.3808], ["Y", 0.2814, 0.9447, 0.6904], ["Y", 0.1607, 0.0768, 0.5611], ["O", 0.8688, 0.749, 0.3665], ["Y", 0.4348, 0.7649, 0.3083], ["Y", 0.4795, 0.32, 0.7429], ["O", 0.5091, 0.4041, 0.3788], ["O", 0.3724, 0.1421, 0.4967], ["O", 0.0859, 0.1623, 0.6289], ["O", 0.974, 0.3455, 0.2667], ["O", 0.9703, 0.2627, 0.4926], ["O", 0.3171, 0.2763, 0.8114], ["O", 0.9317, 0.5474, 0.6714], ["O", 0.2459, 0.7074, 0.3578], ["Y", 0.1874, 0.389, 0.2835], ["O", 0.9674, 0.9888, 0.27], ["O", 0.0276, 0.055, 0.4932], ["Y", 0.175, 0.4472, 0.5273], ["O", 0.349, 0.5278, 0.3435], ["Ti", 0.8554, 0.0536, 0.5121], ["O", 0.2776, 0.3108, 0.5494], ["O", 0.4191, 0.8766, 0.6472], ["Y", 0.1812, 0.5938, 0.6747], ["O", 0.4487, 0.6876, 0.4205], ["Ti", 0.9746, 0.7339, 0.6282], ["Y", 0.1435, 0.0489, 0.7966], ["Ti", 0.1521, 0.0831, 0.2812], ["O", 0.0908, 0.4161, 0.3643], ["O", 0.1567, 0.753, 0.6222], ["O", 0.1401, 0.906, 0.4171], ["O", 0.8156, 0.8523, 0.7486], ["O", 0.677, 0.8432, 0.6407], ["O", 0.2699, 0.6697, 0.8375], ["Y", 0.9129, 0.9669, 0.669], ["Ti", 0.0985, 0.6678, 0.8242], ["O", 0.9281, 0.534, 0.344], ["O", 0.3891, 0.9192, 0.2594], ["Y", 0.6032, 0.6899, 0.7131], ["O", 0.7138, 0.0836, 0.482], ["O", 0.9635, 0.5396, 0.7805], ["H", 0.3005, 0.9287, 0.269], ["H", 0.0862, 0.1839, 0.2063], ["H", 0.2878, 0.6233, 0.209], ["H", 0.4628, 0.013, 0.2512], ["H", 0.3051, 0.3453, 0.8309], ["H", 0.0826, 0.567, 0.911], ["H", 0.8344, 0.283, 0.8402], ["H", 0.9656, 0.0719, 0.8821]]}, "definitions": "The barrier for holes is the channel's valence edge less the insulator's, and that for electrons is the insulator's conduction edge less the channel's. By our own rule, the glass's valence edge passes over one filled level for every 20 anions, which in oxides usually puts it 0.2 to 0.7 eV under the highest, and with nitrogen can put it further. Its conduction edge passes over up to as many empty levels that are spread over fewer than ten atoms.", "run_times": ["r²SCAN and HSE06 on the channel in our DFT code, 2 runs (3 to 12 atoms): 8 to 30 s each on 16 vCPUs (AMD EPYC, Intel Xeon).", "melt, quench and vibrations of the glass with PET-MAD, 6 runs (100 atoms): 2,021 to 2,573 s each on 4 vCPUs (AMD EPYC).", "r²SCAN relaxation of the glass in our DFT code, 6 runs (100 atoms): 117 to 569 s each on 16 vCPUs (AMD EPYC, Intel Xeon).", "levels of the glass in our DFT code, once with HSE06 and twice with dielectric-dependent PBE0, 6 runs (100 atoms): 233 to 410 s each on 16 vCPUs (AMD EPYC, Intel Xeon).", "melt and quench of the film with PET-MAD, 16 runs (120 atoms): 960 to 2,424 s each on 4 vCPUs (AMD EPYC, Intel Xeon).", "relaxation of the sheet on the film with PET-MAD and D3, 16 runs (156 atoms): 257 to 1,316 s each on 4 vCPUs (AMD EPYC, Intel Xeon).", "r²SCAN+rVV10 relaxation of the stack in our DFT code, 15 runs (156 atoms): 80 to 132 s each on 16 vCPUs (AMD EPYC, Intel Xeon).", "r²SCAN+rVV10 relaxation of the stack in our DFT code, with no result as it stopped with an error, 2 runs: 105 to 126 s each on 16 vCPUs (AMD EPYC)."]}